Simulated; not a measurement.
{"formula": "Ba2BiCmO6", "space_group": "P2_1/c", "property": "electric field gradients and quadrupole couplings", "method": {"name": "r²SCAN", "program": "dft", "known_error": "In our tests on 74 crystals, none a known magnet or with a U, 83 quadrupole couplings lay typically 10% from the measured ones, but small ones can be far off, and in four salts with nearly degenerate d orbitals Fe's Mössbauer splittings were mostly 1.6 to 3 times too large."}, "notes": ["The gradients are for atoms at rest. Vzz is the tensor's principal value of largest size. A coupling is the size of eQVzz/h, for the isotope's tabulated quadrupole moment Q (Stone, IAEA, INDC(NDS)-0833, 2021, and for Bi arXiv:2503.19488). A site's number counts its element's sites in the structure's order. The gradients are calculated with harder PAW data than usual, which can change the gradients at elements other than Bi by about a tenth.", "Spin–orbit coupling is left out, which can move the gradients at and beside Bi and Cm. In our tests it moved some heavy elements' by next to nothing, and Bi's in Bi₂Se₃ by over half.", "The remaining notes are on the crystal's structure and ground state.", "Nearly all the compounds of Cm from which the hull is built are copies of like elements' compounds, so a missing competing phase is likelier than usual.", "The ground state's band edges weren't searched for again with spin–orbit coupling, so its gap with that may be too wide. The ground state's two gaps alone don't show whether spin–orbit coupling has inverted the bands.", "With spin–orbit coupling a gap in r²SCAN is usually too narrow, unless the bands are inverted, so it needn't be nearer the real one than the gap without.", "r²SCAN can choose the wrong magnetic order, or give one to a crystal that really has none."], "caution": "Some of these results are doubtful; see the notes after them.", "values": {"sites": {"Ba": {"Vzz_1e21_V_per_m2": -6.21, "asymmetry": 0.28, "isotope": "137Ba", "quadrupole_coupling_size_MHz": 35.4, "highest_NQR_line_MHz": 17.9}, "Bi": {"Vzz_1e21_V_per_m2": -1.25, "asymmetry": 0.97, "isotope": "209Bi", "quadrupole_coupling_size_MHz": 12.8, "highest_NQR_line_MHz": 1.96}, "Cm": {"Vzz_1e21_V_per_m2": null}, "O1": {"Vzz_1e21_V_per_m2": 8.1, "asymmetry": 0.07, "isotope": "17O", "quadrupole_coupling_size_MHz": 5.01, "highest_NQR_line_MHz": 1.5}, "O2": {"Vzz_1e21_V_per_m2": 8.12, "asymmetry": 0.07, "isotope": "17O", "quadrupole_coupling_size_MHz": 5.02, "highest_NQR_line_MHz": 1.51}, "O3": {"Vzz_1e21_V_per_m2": 8.29, "asymmetry": 0.15, "isotope": "17O", "quadrupole_coupling_size_MHz": 5.13, "highest_NQR_line_MHz": 1.53}}}, "structure": {"cell": {"a": 6.189, "b": 6.148, "c": 10.637, "beta": 125.28}, "sites": [["Ba", "4e", 0.2435, 0.0096, 0.7488], ["Bi", "2a", 0, 0, 0], ["Cm", "2d", 0.5, 0, 0.5], ["O", "4e", 0.1895, 0.2453, 0.464], ["O", "4e", 0.2155, 0.7285, 0.4641], ["O", "4e", 0.3058, 0.006, 0.2392]], "relaxed_in": "r²SCAN", "starting_structure": "a guess, made by putting other elements into another crystal's structure, with its cell estimated from like compounds, by learned potentials and a fit to DFT's volumes"}, "ground_state": {"method": "r²SCAN", "program": "dft", "energy_above_hull_meV_per_atom": 0, "magnetic_order": "antiferromagnetic"}, "notes_on_the_results": {"notes": ["In 10²¹ V/m², Vzz comes out as −6.16 (asymmetry 0.76) at Cm. That isn't given as a value, since the f shell may be partly filled, and this calculation can't be relied on for which of its orbitals are filled.", "By Löwdin's projections, Bi's p orbital along the axis of Vzz holds 0.57 electrons, and the two across it 0.57 each on average. These counts move charge from anions to cations, so they compare only between sites with like neighbours, and to about 0.03 electron. In our tests an imbalance of under 0.2 electron followed the gradient poorly.", "The gradients are those of the magnetic state, whose order, uneven filling of the orbitals or slight distortion can give a site a gradient or an asymmetry that the structure's symmetry forbids. Where it makes a site's atoms differ, the largest is given. Vzz runs from −1.25 to +1.25 at Bi and from −6.21 to −6.03 at Ba. An NQR line leaves out the hyperfine field of that order, which would split it.", "Where the asymmetry is near 1, Vzz's sign and axis say little.", "The remaining notes are on the crystal's structure and ground state.", "At its size, the gap in r²SCAN is typically 20 to 40% too narrow, by our tests, and can be under half the real one."]}, "run_times": {"this_property": ["r²SCAN single point with electric field gradients (40 atoms, 54 k-points, spin-polarised, 800 eV cutoff): 6.9 min on 16 vCPUs (Intel Xeon).", "r²SCAN single point (40 atoms, 54 k-points, spin-polarised): 57 s on 16 vCPUs (AMD EPYC).", "Together these used 2.1 vCPU-hours."]}}